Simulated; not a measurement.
{"formula": "Sr8Pd2Pt", "space_group": "C2/m", "property": "plasma frequency and Fermi velocity", "method": {"name": "r²SCAN", "program": "The DFT code and BoltzTraP2 26.3.1", "known_error": "In our tests on 28 metals, its plasma frequencies missed the measured ones by 13% in the median and were mostly too high, most of all in the magnets Fe and FeSn, at 1.7 and 2.6 times the measured."}, "notes": ["BoltzTraP2 interpolated the bands from 962 irreducible k-points. The sums over the Fermi surface are at 300 K, without spin–orbit coupling. The plasma frequency is Drude's, unscreened. All electrons are taken to have one mean free path λ, which isn't calculated. Correlations that make electrons heavier are left out."], "structure": {"cell": {"a": 13.315, "b": 9.588, "c": 7.328, "beta": 107.7}, "sites": [["Sr", "4i", 0.138, 0, 0.7524], ["Sr", "4i", 0.4218, 0, 0.2366], ["Sr", "8j", 0.145, 0.2055, 0.2584], ["Pd", "4i", 0.3142, 0, 0.5547], ["Pt", "2a", 0, 0, 0]], "relaxed_in": "r²SCAN", "starting_structure": "a calculated one from the Alexandria database"}, "values": {"plasma_frequency_eV": 2.09, "rms_fermi_velocity_1e5_m_per_s": 3.75, "resistivity_times_mean_free_path_1e-16_ohm_m2": 44.5, "lowest_plasma_frequency_eV": 1.94, "highest_plasma_frequency_eV": 2.28, "resistivity_times_mean_free_path_along_best_axis_1e-16_ohm_m2": 38.0, "resistivity_times_mean_free_path_along_worst_axis_1e-16_ohm_m2": 54.0}, "ground_state": {"method": "r²SCAN", "program": "dft", "energy_above_hull_meV_per_atom": 25, "magnetic_order": "none"}, "notes_on_the_results": {"notes": ["The plasma frequency is 2.28 eV normal to the ab plane, 2.03 along b and 1.94 along a, with a root mean square of 2.09. On their own k-mesh, these sums have 0.48 states per eV and atom at the Fermi level.", "The resistivity times λ is 38.0 × 10⁻¹⁶ Ω m² at 3° from the normal to the ab plane, 44.3 along b and 54.0 at 3° from a, with a harmonic mean of 44.5."]}, "run_times": {"this_property": ["r²SCAN single point with band energies, 7 runs (11 atoms, 105 k-points): from 15 s (bands at 54 k-points) to 53 s (bands at 962 k-points) on 16 vCPUs (AMD EPYC), summing to 3.9 min.", "BoltzTraP2, band interpolation and Boltzmann transport, 4 runs (11 atoms, 5 bands): from 2 s (361 irreducible k-points) to 5 s (962 irreducible k-points) on 4 vCPUs (AMD EPYC), summing to 13 s.", "Together these used 64 vCPU-minutes."]}}